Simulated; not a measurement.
{"formula": "Ni4IrPd", "space_group": "P4/mmm", "property": "magnetocrystalline anisotropy and orbital moments", "method": {"name": "r²SCAN with spin–orbit coupling, in the projected form, by second variation, summed by tetrahedra", "program": "dft", "known_error": "On 20 ferromagnetic metals in our tests, given their measured structures and orders, it had the measured easy direction for 16 and the anisotropy constant within a factor of two for 10, but another order can reverse its sign. r²SCAN has no unique form for spins that can tilt. On 60 random magnets with small cells, in the DFT code but with smearing, older PAW data and coarser k-meshes, the spin–orbit part in its multicollinear form, which we trust less, differed from the projected form's by a median of 21%, and had the other sign for 6. In the projected form, second variation came within 10% of self-consistent runs for 56 of the 58 of those that had both."}, "notes": ["With so heavy an element, second variation can be a third off a self-consistent result.", "The anisotropy is for 0 K, and includes the dipolar energy. We haven't tested the orbital moments against measurements.", "An element's sites are numbered as they come in the structure.", "The remaining notes are on the crystal's structure and ground state.", "r²SCAN can give a metal moments that are too large, or that the real one lacks, and can choose the wrong order."], "structure": {"cell": {"a": 2.616, "c": 10.575}, "sites": [["Ni", "2g", 0, 0, 0.3249], ["Ni", "2h", 0.5, 0.5, 0.1711], ["Ir", "1a", 0, 0, 0], ["Pd", "1d", 0.5, 0.5, 0.5]], "relaxed_in": "r²SCAN", "starting_structure": "a calculated one from the Alexandria database"}, "values": {"anisotropy_constant_MJ_per_m3": -4.66, "anisotropy_energy_meV_per_magnetic_atom": -0.42, "easy_plane_at_right_angles_to": "c", "direction_is_clear_of_the_k_point_error": true, "field_that_turns_it_out_of_the_plane_T": 19, "spin_magnetisation_T": 0.61, "orbital_moments_μB": {"spins along c": {"Ni1": 0.063, "Ni2": 0.051, "Ir": 0.066, "Pd": 0.028}, "spins along a": {"Ni1": 0.066, "Ni2": 0.032, "Ir": 0.046, "Pd": 0.025}}}, "ground_state": {"method": "r²SCAN", "program": "dft", "energy_above_hull_meV_per_atom": 69, "magnetic_order": "ferromagnetic"}, "notes_on_the_results": {"notes": ["Spin–orbit coupling is added to the collinear state by second variation. In r²SCAN the spin moments within atomic spheres are Ni1 0.91, Ni2 0.77, Ir 0.49, Pd 0.26 μB. The magnetic atoms are taken to be those of Ni1, Ni2 and Ir.", "The spins lie in the plane at right angles to c. Along c they cost 0.42 meV per magnetic atom more, so K = −4.66 MJ/m³, to within about 0.47 from the k-points and how they are summed.", "In meV per magnetic atom, the energy along a less that along c is made of −0.334 from spin–orbit coupling in second variation with smearing, −0.085 from removing the smearing and −0.001 from the dipolar fields between the atoms (without a sample's shape). Half the change in each element's spin–orbit energy is Ni −0.143, Ir −0.215, Pd +0.061. That splits what two elements cause together equally between them, and would add up to the first part if second order were exact.", "Orbital moments are means over a site's atoms, projected on orthogonalised (Löwdin) atomic orbitals, in second variation, and positive where parallel to the atom's spin.", "As a magnet it has no easy axis, and so no magnetic hardness.", "The dipolar part is summed over the spin density of the run without spin–orbit coupling. It leaves out each atom's field on itself, taking an atom to be all the points that lie nearest to it.", "In its projected form, r²SCAN sees the spin density only along the direction that is being tested, so a tilt of the spins away from that direction has no exchange field.", "The finest k-mesh has 17,496 points. The directions' energies are summed on it by tetrahedra, which have no smearing but converge more slowly with the k-mesh. The density, the spin and orbital moments and the elements' shares have a Gaussian smearing of 0.1 eV. The PAW data and the cutoff, of 627 eV, are the defaults of the DFT code."]}, "run_times": {"this_property": ["r²SCAN single point (6 atoms, 648 k-points, spin-polarised): 47 s on 4 vCPUs (Intel Xeon).", "NumPy and SciPy, dipolar sum over the spin density: 5 s on 4 vCPUs (Intel Xeon).", "r²SCAN single point with force-theorem magnetic anisotropy, continued from the converged state, 2 runs (6 atoms, 648 k-points, spin-polarised): 5.3 min (5,184-point k-mesh for the non-self-consistent bands) and 10 min (17,496-point k-mesh for the non-self-consistent bands) on 4 vCPUs (Intel Xeon).", "Together these used 66 vCPU-minutes."]}}